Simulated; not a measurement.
{"pair": "Nb–Pt", "atomic_numbers": [41, 78], "series": ["Short-range repulsion between Nb and another atom", "Short-range repulsion between Pt and another atom"], "about": "The energy of two neutral atoms as they're pushed together, over that of the separate atoms in the same method. It sets how an ion scatters and slows in plasma etching, sputtering and implantation. Each value is that of the lowest electronic state found with the nuclei at rest. A real collision can be too fast to stay in that state, and can eject electrons, and in a solid the neighbours change the last few eV.", "method": "All-electron calculations in PySCF, spin-unrestricted, with scalar relativity (spin-free X2C), Gaussian nuclei, density fitting and no spin–orbit coupling. The basis is Dyall's uncontracted all-electron triple-zeta one, to which we added even-tempered diffuse functions, and d and f functions in its gaps. It has no counterpoise correction. Of the functionals, r²SCAN is the main one, and only ωB97M-V has a term for dispersion.", "search": "At each distance r²SCAN searched the spins and the numbers of filled σ, π, δ and φ orbitals, in the like double-zeta basis, with real orbitals and the symmetry C2v. It moved one electron at a time, tried the neighbouring distances' configurations and orbitals, and tried opposite spins on the two atoms. The other methods ranked up to twelve of its configurations within 2 eV of its lowest, in that basis. Its own lowest few and each of theirs were then run in the triple-zeta basis, where each method gives its lowest. They all start from r²SCAN's orbitals, so they can miss a state that it puts higher or lacks, as where Hartree–Fock would part the two spins further, or slide into another of the same symmetry. No solution's stability was tested, so one may be a saddle point, and too high. For each free atom, up to eight within 2 eV were run in every method. A d-block atom was also run from every high-spin filling of its s and d orbitals, and of their hybrids. Under about 100 eV, Hartree–Fock then made a like search of its own for the pair, and gives the lower of its two results. MP2 and CCSD(T) weren't run on that search's states.", "correlated_methods": "CCSD(T) is unrestricted MP2 in the triple-zeta basis, plus the difference between CCSD(T) and MP2 in the double-zeta one, without its highest empty orbitals. For the pair it's the lowest over the configurations that are lowest in r²SCAN, ωB97M-V or MP2. A run with an amplitude over 0.6 has broken down, and isn't counted, for the pair or for an atom. CCSD(T) also needs the same Hartree–Fock determinant in both bases. So under 100 eV it isn't given where a jump in the difference between their MP2 correlation energies suggests otherwise, as at about 0.2% of points. MP2 and CCSD(T) correlate the outer 21 of the 119 electrons, and are given only at distances where a gap still lies between those and the rest. In MP2 tests of four heavy pairs that freeze shallow shells, that raised the repulsion by up to 4% at 20 to 110 eV, and by up to 16% at a few eV.", "formulas": "ZBL, Kr–C and Molière aren't calculations of this pair. They're the general screened Coulomb formulas that simulators of sputtering and implantation use, with the last two on Firsov's screening length, as in SDTrimSP's manual (Mutzke et al., report IPP 2019-02).", "numerical_checks": "A sample of 89 pairs was searched again, about twice as widely. Atoms with open d shells are the hardest to search, and there is one such atom in 39 of those pairs, and two in 14. Of the sample's 1845 distances, the second search was over 0.05 eV lower at 5 (at worst by 0.08 eV, for Mg–La at 2.2 Å, or 4% of its energy of 2.11 eV), and the first at 4 (at worst by 0.12 eV, for Br–Zr at 2 Å, or 7.1% of its energy of -1.67 eV). At 24 test geometries of 12 pairs, a much finer grid, exact integrals on the same density, and dropping fewer nearly dependent functions each moved r²SCAN's repulsion by at most 0.004 eV, and at most 0.7%.", "lab_check": "This sort of pair hasn't been checked against measurements, which we have only for pairs of noble gases. Pairs of noble gases missed our check against 26 curves of 14 pairs, which were fitted to the scattering of fast beams between 1954 and 1974, and mostly come from one review (Leonas, Sov. Phys. Usp. 15, 266 (1973)). At the middles of those curves, from 0.4 to 78 eV, r²SCAN's closest approach is off by a mean 5.4% (the mark was 5%, the signed mean is +3.7% and the worst 13%), CCSD(T)'s by 5.4% and the ZBL formula's by 9.7%. In its changes between pairs, of a mean 0.61 Å, r²SCAN is off by 21% (the mark was a third), with the right sign in 219 of the 222 over 0.1 Å.", "doubts": ["All the methods lack spin–orbit coupling, which is strong in Pt. In rough tests of six pairs with W, Pt, Pb or Bi (smeared r²SCAN without spin, in the double-zeta basis), it raised the repulsion by 8 to 48% at 2 to 5 eV, and moved it by up to 5% near 35 eV, and by at most 0.6% over 200 eV. So the last few eV are probably too low, and the free atom's spin needn't be the real one's.", "Some of these results are doubtful; see the notes after them."], "free_atoms_in_r²SCAN": {"Nb": {"spin": 5, "highest_filled_level_eV": -3.63}, "Pt": {"spin": 2, "highest_filled_level_eV": -5.54}}, "energies_eV": [{"distance_Å": 0.35, "r²SCAN": 10710.3, "LDA": 10684.7, "PBE0": 10704.7, "ωB97M-V": 10709.6, "Hartree–Fock": 10726.7, "MP2": 10719.6, "CCSD(T)": 10721.4, "ZBL": 11620.4, "Kr–C": 10367.8, "Molière": 11909.2}, {"distance_Å": 0.4, "r²SCAN": 7359.6, "LDA": 7338.3, "PBE0": 7354.8, "ωB97M-V": 7358.9, "Hartree–Fock": 7372.2, "ZBL": 7978.8, "Kr–C": 7044.4, "Molière": 8465.4}, {"distance_Å": 0.45, "r²SCAN": 5138.3, "LDA": 5121.4, "PBE0": 5134.3, "ωB97M-V": 5137.6, "Hartree–Fock": 5145.7, "ZBL": 5634.3, "Kr–C": 4917.4, "Molière": 6142.8}, {"distance_Å": 0.5, "r²SCAN": 3638.6, "LDA": 3625.2, "PBE0": 3635.4, "ωB97M-V": 3638.0, "Hartree–Fock": 3643.6, "ZBL": 4070.0, "Kr–C": 3510.2, "Molière": 4525.5}, {"distance_Å": 0.6, "r²SCAN": 1964.4, "LDA": 1954.8, "PBE0": 1962.7, "ωB97M-V": 1964.3, "Hartree–Fock": 1969.2, "ZBL": 2238.7, "Kr–C": 1885.8, "Molière": 2536.8}, {"distance_Å": 0.7, "r²SCAN": 1136.4, "LDA": 1128.8, "PBE0": 1135.2, "ωB97M-V": 1136.3, "Hartree–Fock": 1141.1, "MP2": 1136.6, "CCSD(T)": 1137.7, "ZBL": 1298.1, "Kr–C": 1068.4, "Molière": 1465.7}, {"distance_Å": 0.8, "r²SCAN": 671.4, "LDA": 665.2, "PBE0": 670.5, "ωB97M-V": 671.1, "Hartree–Fock": 675.6, "MP2": 671.3, "CCSD(T)": 672.4, "ZBL": 783.0, "Kr–C": 628.7, "Molière": 865.0}, {"distance_Å": 0.9, "r²SCAN": 399.6, "LDA": 394.8, "PBE0": 399.0, "ωB97M-V": 399.4, "Hartree–Fock": 403.2, "MP2": 399.0, "CCSD(T)": 400.1, "ZBL": 487.4, "Kr–C": 380.2, "Molière": 518.7}, {"distance_Å": 1.0, "r²SCAN": 240.9, "LDA": 237.2, "PBE0": 240.6, "ωB97M-V": 240.9, "Hartree–Fock": 244.4, "MP2": 240.1, "CCSD(T)": 241.3, "ZBL": 311.5, "Kr–C": 234.5, "Molière": 315.0}, {"distance_Å": 1.1, "r²SCAN": 146.7, "LDA": 143.6, "PBE0": 146.6, "ωB97M-V": 146.8, "Hartree–Fock": 150.3, "MP2": 145.8, "CCSD(T)": 147.0, "ZBL": 203.7, "Kr–C": 146.8, "Molière": 193.2}, {"distance_Å": 1.2, "r²SCAN": 89.64, "LDA": 86.72, "PBE0": 89.58, "ωB97M-V": 89.81, "Hartree–Fock": 93.39, "MP2": 88.45, "CCSD(T)": 89.76, "ZBL": 136.1, "Kr–C": 92.98, "Molière": 119.5}, {"distance_Å": 1.3, "r²SCAN": 53.98, "LDA": 51.23, "PBE0": 53.92, "ωB97M-V": 54.27, "Hartree–Fock": 58.03, "MP2": 52.74, "CCSD(T)": 54.11, "ZBL": 92.61, "Kr–C": 59.41, "Molière": 74.4}, {"distance_Å": 1.4, "r²SCAN": 31.36, "LDA": 28.77, "PBE0": 31.41, "ωB97M-V": 31.75, "Hartree–Fock": 35.66, "MP2": 30.03, "CCSD(T)": 31.44, "ZBL": 64.12, "Kr–C": 38.23, "Molière": 46.61}, {"distance_Å": 1.5, "r²SCAN": 17.14, "LDA": 14.69, "PBE0": 17.31, "ωB97M-V": 17.65, "Hartree–Fock": 21.7, "MP2": 15.7, "CCSD(T)": 17.19, "ZBL": 45.09, "Kr–C": 24.75, "Molière": 29.35}, {"distance_Å": 1.6, "r²SCAN": 8.221, "LDA": 5.885, "PBE0": 8.487, "ωB97M-V": 8.847, "Hartree–Fock": 13.01, "MP2": 6.684, "CCSD(T)": 8.234, "ZBL": 32.15, "Kr–C": 16.1, "Molière": 18.57}, {"distance_Å": 1.8, "r²SCAN": -0.775, "LDA": -2.882, "PBE0": -0.353, "ωB97M-V": 0.048, "Hartree–Fock": 4.285, "MP2": -2.387, "CCSD(T)": -0.814, "ZBL": 16.95, "Kr–C": 6.895, "Molière": 7.512}, {"distance_Å": 2.0, "r²SCAN": -3.982, "LDA": -5.869, "PBE0": -3.468, "ωB97M-V": -3.047, "Hartree–Fock": 1.011, "MP2": -4.976, "CCSD(T)": -4.024, "ZBL": 9.283, "Kr–C": 2.992, "Molière": 3.077}], "closest_approach": {"about": "The turning point of a head-on collision with that energy in the centre-of-mass frame, by interpolating each method's energies.", "values": [{"energy_eV": 1, "distance_Å": {"r²SCAN": 1.74, "LDA": 1.686, "PBE0": 1.752, "ωB97M-V": 1.765, "MP2": 1.697, "CCSD(T)": 1.739, "ZBL": 2.818, "Kr–C": 2.266, "Molière": 2.255}, "formulas'_errors_in_%_of_r²SCAN's_distance": {"ZBL": 62.0, "Kr–C": 30.2, "Molière": 29.6}, "of_the_methods_but_Hartree–Fock": {"spread_in_%_of_r²SCAN's_distance": 4.5, "against_ZBL": "all stop the atoms closer together"}}, {"energy_eV": 3, "distance_Å": {"r²SCAN": 1.691, "LDA": 1.647, "PBE0": 1.699, "ωB97M-V": 1.708, "Hartree–Fock": 1.854, "MP2": 1.658, "CCSD(T)": 1.69, "ZBL": 2.402, "Kr–C": 1.999, "Molière": 2.006}, "formulas'_errors_in_%_of_r²SCAN's_distance": {"ZBL": 42.1, "Kr–C": 18.2, "Molière": 18.6}, "of_the_methods_but_Hartree–Fock": {"spread_in_%_of_r²SCAN's_distance": 3.6, "against_ZBL": "all stop the atoms closer together"}}, {"energy_eV": 10, "distance_Å": {"r²SCAN": 1.576, "LDA": 1.547, "PBE0": 1.579, "ωB97M-V": 1.584, "Hartree–Fock": 1.65, "MP2": 1.557, "CCSD(T)": 1.576, "ZBL": 1.975, "Kr–C": 1.712, "Molière": 1.736}, "formulas'_errors_in_%_of_r²SCAN's_distance": {"ZBL": 25.3, "Kr–C": 8.6, "Molière": 10.2}, "of_the_methods_but_Hartree–Fock": {"spread_in_%_of_r²SCAN's_distance": 2.3, "against_ZBL": "all stop the atoms closer together"}}, {"energy_eV": 30, "distance_Å": {"r²SCAN": 1.408, "LDA": 1.393, "PBE0": 1.408, "ωB97M-V": 1.41, "Hartree–Fock": 1.435, "MP2": 1.4, "CCSD(T)": 1.408, "ZBL": 1.621, "Kr–C": 1.456, "Molière": 1.495}, "formulas'_errors_in_%_of_r²SCAN's_distance": {"ZBL": 15.1, "Kr–C": 3.4, "Molière": 6.2}, "of_the_methods_but_Hartree–Fock": {"spread_in_%_of_r²SCAN's_distance": 1.2, "against_ZBL": "all stop the atoms closer together"}}, {"energy_eV": 100, "distance_Å": {"r²SCAN": 1.178, "LDA": 1.172, "PBE0": 1.178, "ωB97M-V": 1.178, "Hartree–Fock": 1.186, "MP2": 1.176, "CCSD(T)": 1.178, "ZBL": 1.28, "Kr–C": 1.184, "Molière": 1.237}, "formulas'_errors_in_%_of_r²SCAN's_distance": {"ZBL": 8.6, "Kr–C": 0.5, "Molière": 5.0}, "of_the_methods_but_Hartree–Fock": {"spread_in_%_of_r²SCAN's_distance": 0.5, "against_ZBL": "all stop the atoms closer together"}}, {"energy_eV": 300, "distance_Å": {"r²SCAN": 0.956, "LDA": 0.954, "PBE0": 0.956, "ωB97M-V": 0.956, "Hartree–Fock": 0.959, "MP2": 0.956, "CCSD(T)": 0.957, "ZBL": 1.009, "Kr–C": 0.949, "Molière": 1.01}, "formulas'_errors_in_%_of_r²SCAN's_distance": {"ZBL": 5.5, "Kr–C": -0.8, "Molière": 5.6}, "of_the_methods_but_Hartree–Fock": {"spread_in_%_of_r²SCAN's_distance": 0.3, "against_ZBL": "all stop the atoms closer together"}}, {"energy_eV": 1000, "distance_Å": {"r²SCAN": 0.724, "LDA": 0.723, "PBE0": 0.724, "ωB97M-V": 0.724, "Hartree–Fock": 0.725, "MP2": 0.724, "CCSD(T)": 0.725, "ZBL": 0.751, "Kr–C": 0.712, "Molière": 0.772}, "formulas'_errors_in_%_of_r²SCAN's_distance": {"ZBL": 3.7, "Kr–C": -1.6, "Molière": 6.6}, "of_the_methods_but_Hartree–Fock": {"spread_in_%_of_r²SCAN's_distance": 0.3, "against_ZBL": "all stop the atoms closer together"}}, {"energy_eV": 3000, "distance_Å": {"r²SCAN": 0.53, "LDA": 0.529, "PBE0": 0.53, "ωB97M-V": 0.53, "Hartree–Fock": 0.53, "ZBL": 0.55, "Kr–C": 0.524, "Molière": 0.57}, "formulas'_errors_in_%_of_r²SCAN's_distance": {"ZBL": 3.8, "Kr–C": -1.0, "Molière": 7.7}, "of_the_methods_but_Hartree–Fock": {"spread_in_%_of_r²SCAN's_distance": 0.1, "against_ZBL": "all stop the atoms closer together"}}]}, "momentum_transfer_cross_section": {"about": "The classical scattering integral of 1 − cos θ over the impact area, at that energy in the centre-of-mass frame, by our own quadrature. A calculated curve counts only where it's positive, so the pair's attraction is left out. The nuclear stopping is the energy that the moving atom loses to one at rest, integrated over the impact area, and so is that area times half its loss in a head-on collision. It's for the elements' mean masses, and leaves out electronic stopping.", "values": [{"energy_eV": 100, "area_Å²": {"r²SCAN": 4.93, "LDA": 4.87, "PBE0": 4.93, "ωB97M-V": 4.93, "MP2": 4.91, "CCSD(T)": 4.93, "ZBL": 5.91, "Kr–C": 4.98, "Molière": 5.38}, "formulas'_errors_in_%_of_r²SCAN's_area": {"ZBL": 20.0, "Kr–C": 1.1, "Molière": 9.0}, "nuclear_stopping": {"Nb on Pt": {"energy_in_the_laboratory_eV": 148, "eV_Å²": {"r²SCAN": 318.0, "ZBL": 382.0}}, "Pt on Nb": {"energy_in_the_laboratory_eV": 310, "eV_Å²": {"r²SCAN": 668.0, "ZBL": 801.0}}}}, {"energy_eV": 300, "area_Å²": {"r²SCAN": 3.33, "LDA": 3.31, "PBE0": 3.33, "ωB97M-V": 3.33, "MP2": 3.33, "CCSD(T)": 3.33, "ZBL": 3.74, "Kr–C": 3.28, "Molière": 3.67}, "formulas'_errors_in_%_of_r²SCAN's_area": {"ZBL": 12.2, "Kr–C": -1.5, "Molière": 10.0}, "nuclear_stopping": {"Nb on Pt": {"energy_in_the_laboratory_eV": 443, "eV_Å²": {"r²SCAN": 645.0, "ZBL": 724.0}}, "Pt on Nb": {"energy_in_the_laboratory_eV": 930, "eV_Å²": {"r²SCAN": 1350.0, "ZBL": 1520.0}}}}, {"energy_eV": 1000, "area_Å²": {"r²SCAN": 1.98, "LDA": 1.97, "PBE0": 1.98, "ωB97M-V": 1.98, "MP2": 1.98, "CCSD(T)": 1.98, "ZBL": 2.13, "Kr–C": 1.91, "Molière": 2.23}, "formulas'_errors_in_%_of_r²SCAN's_area": {"ZBL": 7.7, "Kr–C": -3.3, "Molière": 12.3}, "nuclear_stopping": {"Nb on Pt": {"energy_in_the_laboratory_eV": 1476, "eV_Å²": {"r²SCAN": 1280.0, "ZBL": 1380.0}}, "Pt on Nb": {"energy_in_the_laboratory_eV": 3100, "eV_Å²": {"r²SCAN": 2680.0, "ZBL": 2890.0}}}}, {"energy_eV": 3000, "area_Å²": {"r²SCAN": 1.11, "LDA": 1.1, "PBE0": 1.11, "ωB97M-V": 1.11, "ZBL": 1.19, "Kr–C": 1.08, "Molière": 1.28}, "formulas'_errors_in_%_of_r²SCAN's_area": {"ZBL": 7.2, "Kr–C": -2.8, "Molière": 15.4}, "nuclear_stopping": {"Nb on Pt": {"energy_in_the_laboratory_eV": 4429, "eV_Å²": {"r²SCAN": 2140.0, "ZBL": 2300.0}}, "Pt on Nb": {"energy_in_the_laboratory_eV": 9299, "eV_Å²": {"r²SCAN": 4500.0, "ZBL": 4820.0}}}}]}, "electronic_states": {"about": "In r²SCAN. The screening is the energy as a share of the bare nuclei's repulsion. The spin is the excess of electrons with one spin over those with the other, or 2S. Where S² is well over S(S + 1), the determinant mixes several spin states, and its spin needn't be the true ground state's. Other methods' spins are given where their lowest configuration's differs. A dipole is positive if the second atom's end is. The next configuration's energy is over the lowest's, and is given only where one that was run lies within 1 eV. It has to differ in its numbers of σ, π, δ or φ electrons, or of doubly filled orbitals.", "values": [{"distance_Å": 0.35, "screening": 0.0814, "electrons": "40 σ, 48 π, 24 δ, 7 φ", "spin": 1, "S²": 0.75, "highest_filled_level_eV": -2.22, "dipole_D": -0.83, "spin_in_other_methods": {"Hartree–Fock": 3}, "next_configuration_eV": 0.38, "starts_tried": 18}, {"distance_Å": 0.4, "screening": 0.0639, "electrons": "42 σ, 48 π, 24 δ, 5 φ", "spin": 1, "S²": 0.75, "highest_filled_level_eV": -2.08, "dipole_D": -6.32, "next_configuration_eV": 0.92, "starts_tried": 27}, {"distance_Å": 0.45, "screening": 0.0502, "electrons": "42 σ, 50 π, 23 δ, 4 φ", "spin": 3, "S²": 3.76, "highest_filled_level_eV": -2.49, "dipole_D": -2.26, "spin_in_other_methods": {"PBE0": 5, "Hartree–Fock": 5}, "next_configuration_eV": 0.28, "starts_tried": 26}, {"distance_Å": 0.5, "screening": 0.0395, "electrons": "43 σ, 50 π, 22 δ, 4 φ", "spin": 5, "S²": 8.75, "highest_filled_level_eV": -3.53, "dipole_D": -1.93, "next_configuration_eV": 0.92, "starts_tried": 21}, {"distance_Å": 0.6, "screening": 0.0256, "electrons": "43 σ, 50 π, 22 δ, 4 φ", "spin": 5, "S²": 8.75, "highest_filled_level_eV": -2.55, "dipole_D": -3.37, "next_configuration_eV": 0.26, "starts_tried": 24}, {"distance_Å": 0.7, "screening": 0.0173, "electrons": "44 σ, 50 π, 21 δ, 4 φ", "spin": 3, "S²": 3.88, "highest_filled_level_eV": -3.63, "dipole_D": -5.42, "spin_in_other_methods": {"Hartree–Fock": 5}, "next_configuration_eV": 0.18, "starts_tried": 23}, {"distance_Å": 0.8, "screening": 0.0117, "electrons": "45 σ, 50 π, 20 δ, 4 φ", "spin": 3, "S²": 3.76, "highest_filled_level_eV": -4.16, "dipole_D": -2.12, "next_configuration_eV": 0.04, "starts_tried": 22}, {"distance_Å": 0.9, "screening": 0.00781, "electrons": "45 σ, 50 π, 20 δ, 4 φ", "spin": 3, "S²": 3.76, "highest_filled_level_eV": -4.16, "dipole_D": -1.83, "next_configuration_eV": 0.05, "starts_tried": 19}, {"distance_Å": 1.0, "screening": 0.00523, "electrons": "44 σ, 50 π, 21 δ, 4 φ", "spin": 3, "S²": 3.78, "highest_filled_level_eV": -3.33, "dipole_D": -4.62, "next_configuration_eV": 0.24, "starts_tried": 21}, {"distance_Å": 1.1, "screening": 0.00351, "electrons": "44 σ, 50 π, 21 δ, 4 φ", "spin": 3, "S²": 3.77, "highest_filled_level_eV": -3.88, "dipole_D": -4.86, "next_configuration_eV": 0.37, "starts_tried": 22}, {"distance_Å": 1.2, "screening": 0.00234, "electrons": "44 σ, 50 π, 21 δ, 4 φ", "spin": 3, "S²": 3.77, "highest_filled_level_eV": -3.87, "dipole_D": -5.02, "next_configuration_eV": 0.01, "starts_tried": 45}, {"distance_Å": 1.3, "screening": 0.00152, "electrons": "45 σ, 48 π, 22 δ, 4 φ", "spin": 3, "S²": 3.76, "highest_filled_level_eV": -3.34, "dipole_D": 0.28, "next_configuration_eV": 0.07, "starts_tried": 43}, {"distance_Å": 1.4, "screening": 0.000954, "electrons": "45 σ, 48 π, 22 δ, 4 φ", "spin": 3, "S²": 3.76, "highest_filled_level_eV": -3.52, "dipole_D": 0.08, "next_configuration_eV": 0.44, "starts_tried": 49}, {"distance_Å": 1.5, "screening": 0.000558, "electrons": "45 σ, 48 π, 22 δ, 4 φ", "spin": 3, "S²": 3.76, "highest_filled_level_eV": -3.65, "dipole_D": -0.12, "next_configuration_eV": 0.75, "starts_tried": 48}, {"distance_Å": 1.6, "screening": 0.000286, "electrons": "45 σ, 48 π, 22 δ, 4 φ", "spin": 3, "S²": 3.76, "highest_filled_level_eV": -3.75, "dipole_D": -0.34, "next_configuration_eV": 0.99, "starts_tried": 42}, {"distance_Å": 1.8, "screening": -3.03e-05, "electrons": "45 σ, 48 π, 22 δ, 4 φ", "spin": 3, "S²": 3.76, "highest_filled_level_eV": -3.93, "dipole_D": -0.97, "next_configuration_eV": 0.93, "starts_tried": 37}, {"distance_Å": 2.0, "screening": -0.000173, "electrons": "45 σ, 48 π, 22 δ, 4 φ", "spin": 3, "S²": 3.77, "highest_filled_level_eV": -4.11, "dipole_D": -1.89, "next_configuration_eV": 0.64, "starts_tried": 36}]}, "convergence_with_the_basis": [{"distance_Å": 0.5, "r²SCAN_eV": {"double_zeta": 3662.3, "triple_zeta": 3638.6, "quadruple_zeta": 3631.5}, "triple_over_quadruple_in_%": 0.2}, {"distance_Å": 1.0, "r²SCAN_eV": {"double_zeta": 243.2, "triple_zeta": 240.9, "quadruple_zeta": 238.9}, "triple_over_quadruple_in_%": 0.8}, {"distance_Å": 1.4, "r²SCAN_eV": {"double_zeta": 32.07, "triple_zeta": 31.36, "quadruple_zeta": 31.01}, "triple_over_quadruple_in_%": 1.2}, {"distance_Å": 1.6, "r²SCAN_eV": {"double_zeta": 8.538, "triple_zeta": 8.221, "quadruple_zeta": 8.083}, "triple_over_quadruple_in_%": 1.7}], "against_VASP": {"about": "How close VASP's PAW files can come. These are other runs than those above: r²SCAN without spin and with Fermi smearing of 0.3 eV, for the pair and its atoms, so that both codes treat spin and occupations alike. The values are free energies. VASP had its PBE-made files, a cubic box of 11 Å and the stated cutoff. Its error is against PySCF with all electrons, and includes those of its frozen cores, its overlapping spheres, its cutoff and its box, and that of PySCF's basis. The box's reached 3.5% in tests with Cs, at 3 eV. VASP's error is given as a percentage only where the all-electron repulsion is over 3 eV. A null is a run that didn't converge or finish, as VASP's may not where its spheres overlap far.", "values": [{"distance_Å": 1.1, "all_electrons_eV": 145.0, "VASP_eV": {"Nb_pv and Pt at 400 eV": 97.49, "Nb_sv and Pt_pv at 400 eV": 140.0, "Nb_sv_GW and Pt_sv_GW at 900 eV": 155.0}, "error_in_%": {"Nb_pv and Pt at 400 eV": -32.7, "Nb_sv and Pt_pv at 400 eV": -3.4, "Nb_sv_GW and Pt_sv_GW at 900 eV": 7.0}}, {"distance_Å": 1.2, "all_electrons_eV": 87.66, "VASP_eV": {"Nb_pv and Pt at 400 eV": 63.91, "Nb_sv and Pt_pv at 400 eV": 85.87, "Nb_sv_GW and Pt_sv_GW at 900 eV": 94.58}, "error_in_%": {"Nb_pv and Pt at 400 eV": -27.1, "Nb_sv and Pt_pv at 400 eV": -2.0, "Nb_sv_GW and Pt_sv_GW at 900 eV": 7.9}}, {"distance_Å": 1.3, "all_electrons_eV": 52.07, "VASP_eV": {"Nb_pv and Pt at 400 eV": 41.79, "Nb_sv and Pt_pv at 400 eV": 51.07, "Nb_sv_GW and Pt_sv_GW at 900 eV": 55.95}, "error_in_%": {"Nb_pv and Pt at 400 eV": -19.7, "Nb_sv and Pt_pv at 400 eV": -1.9, "Nb_sv_GW and Pt_sv_GW at 900 eV": 7.4}}, {"distance_Å": 1.4, "all_electrons_eV": 29.75, "VASP_eV": {"Nb_pv and Pt at 400 eV": 26.65, "Nb_sv and Pt_pv at 400 eV": 29.21, "Nb_sv_GW and Pt_sv_GW at 900 eV": 31.54}, "error_in_%": {"Nb_pv and Pt at 400 eV": -10.4, "Nb_sv and Pt_pv at 400 eV": -1.8, "Nb_sv_GW and Pt_sv_GW at 900 eV": 6.0}}, {"distance_Å": 1.5, "all_electrons_eV": 15.72, "VASP_eV": {"Nb_pv and Pt at 400 eV": 15.82, "Nb_sv and Pt_pv at 400 eV": 15.59, "Nb_sv_GW and Pt_sv_GW at 900 eV": 16.39}, "error_in_%": {"Nb_pv and Pt at 400 eV": 0.6, "Nb_sv and Pt_pv at 400 eV": -0.8, "Nb_sv_GW and Pt_sv_GW at 900 eV": 4.3}}, {"distance_Å": 1.6, "all_electrons_eV": 6.916, "VASP_eV": {"Nb_pv and Pt at 400 eV": 8.049, "Nb_sv and Pt_pv at 400 eV": 7.027, "Nb_sv_GW and Pt_sv_GW at 900 eV": 7.131}, "error_in_%": {"Nb_pv and Pt at 400 eV": 16.4, "Nb_sv and Pt_pv at 400 eV": 1.6, "Nb_sv_GW and Pt_sv_GW at 900 eV": 3.1}}, {"distance_Å": 1.8, "all_electrons_eV": -1.934, "VASP_eV": {"Nb_pv and Pt at 400 eV": -1.007, "Nb_sv and Pt_pv at 400 eV": -1.808, "Nb_sv_GW and Pt_sv_GW at 900 eV": -1.91}}, {"distance_Å": 2.0, "all_electrons_eV": -5.06, "VASP_eV": {"Nb_pv and Pt at 400 eV": -4.662, "Nb_sv and Pt_pv at 400 eV": -5.025, "Nb_sv_GW and Pt_sv_GW at 900 eV": -5.048}}, {"distance_Å": 2.2, "all_electrons_eV": -5.747, "VASP_eV": {"Nb_pv and Pt at 400 eV": -5.578, "Nb_sv and Pt_pv at 400 eV": -5.746, "Nb_sv_GW and Pt_sv_GW at 900 eV": -5.734}}, {"distance_Å": 2.4, "all_electrons_eV": -5.385, "VASP_eV": {"Nb_pv and Pt at 400 eV": -5.302, "Nb_sv and Pt_pv at 400 eV": -5.386, "Nb_sv_GW and Pt_sv_GW at 900 eV": -5.37}}]}, "notes_on_the_results": {"doubts": ["At 1.6, 1.8 Å MP2 is over 1.5 eV and over 10% from CCSD(T), so its second order isn't enough there."]}, "run_times": ["a free atom's levels in PySCF, in r²SCAN and then Hartree–Fock, to choose its frozen core, 2 runs (1 atoms): 10 to 13 s each on 16 vCPUs (AMD EPYC).", "all-electron runs of a free atom in PySCF: a search of its configurations in r²SCAN, and then LDA, PBE0, ωB97M-V, Hartree–Fock, MP2 and CCSD(T), 2 runs (1 atoms): 273 to 421 s each on 16 vCPUs (AMD EPYC).", "all-electron runs of the pair at each distance in PySCF: a search of its configurations in r²SCAN, and then LDA, PBE0, ωB97M-V, Hartree–Fock, MP2 and CCSD(T) (2 atoms): 14,986 s on 32 vCPUs (AMD EPYC).", "a search of the pair's configurations, in all-electron Hartree–Fock in PySCF (2 atoms): 3,297 s on 32 vCPUs (AMD EPYC).", "all-electron runs of a free atom in PySCF, from each high-spin filling of its s and d orbitals: r²SCAN, LDA, PBE0, ωB97M-V, Hartree–Fock, MP2 and CCSD(T), 2 runs (1 atoms): 229 to 360 s each on 16 vCPUs (AMD EPYC).", "all-electron r²SCAN single points without spin in PySCF, of the pair and its atoms (2 atoms): 532 s on 16 vCPUs (AMD EPYC)."]}